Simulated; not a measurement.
{"material": "amorphous Ta₅₄Zr₄₆ oxide", "nominal_atomic_percent": {"O": 69.42, "Ta": 16.51, "Zr": 14.07}, "how_its_cells_were_made": "The learned potential PET-MAD-S 1.6 cooled 6 melts of about 99 atoms (starting temperature 4000 to 4500 K) at 89 to 99 K/ps, with its pressure corrected to DFT's, to 45% of their starting temperature, and then to 300 K in a few ps. VASP, in r²SCAN+rVV10 without spin, then relaxed each glass's atoms and volume at 0 K. Springs kept the hot anions from pairing. So fast a quench leaves more disorder than a real glass has, and the composition may really crystallise or unmix.", "cell": "Number 6 of 6. One cell's values scatter about the glass's.", "atoms_in_the_cell": {"O": 68, "Ta": 16, "Zr": 14}, "structure": {"method": "A learned potential's quench, last relaxed in r²SCAN+rVV10 by our DFT code.", "cubic_cell_side_angstrom": 10.82, "positions_angstrom": {"O": [[1.54, 8.11, 4.86], [10.13, 9.05, 4.11], [9.96, 2.85, 5.93], [4.96, 0.78, 2.45], [10.45, 0.25, 1.54], [0.62, 5.24, 2.12], [10.4, 7.72, 1.29], [5.33, 2.0, 10.62], [1.46, 6.17, 10.28], [8.31, 9.1, 0.9], [8.04, 10.35, 8.01], [3.58, 1.19, 8.34], [9.08, 7.92, 6.46], [9.6, 5.09, 0.16], [3.36, 5.07, 1.33], [1.16, 9.57, 10.56], [9.78, 9.63, 9.51], [6.48, 7.33, 1.19], [0.93, 4.0, 9.28], [4.34, 7.06, 8.38], [8.61, 10.81, 5.32], [6.11, 10.02, 10.51], [2.92, 6.74, 3.21], [9.83, 5.4, 7.3], [3.97, 4.29, 8.25], [3.36, 8.1, 10.73], [2.35, 2.92, 2.44], [6.72, 7.13, 7.92], [5.45, 5.45, 3.48], [4.84, 3.21, 2.31], [8.83, 7.08, 9.73], [4.83, 5.74, 6.28], [0.14, 0.83, 4.14], [5.23, 0.76, 5.59], [1.69, 8.86, 2.42], [4.33, 3.43, 4.83], [0.88, 1.25, 8.95], [6.4, 1.49, 8.4], [2.04, 6.05, 6.99], [7.24, 9.65, 3.3], [7.65, 2.09, 6.18], [10.55, 6.23, 4.62], [2.36, 4.85, 4.57], [7.17, 7.08, 5.2], [5.12, 7.93, 4.22], [7.99, 2.54, 0.42], [10.0, 2.74, 3.16], [7.97, 5.08, 2.16], [2.17, 3.12, 6.89], [1.56, 0.33, 6.54], [4.22, 9.19, 2.22], [6.83, 9.31, 5.97], [7.52, 2.08, 3.57], [7.94, 4.48, 5.04], [0.16, 9.28, 6.63], [2.26, 0.61, 1.78], [6.16, 4.87, 10.01], [2.83, 2.78, 10.59], [6.82, 4.31, 7.57], [2.55, 9.38, 8.28], [8.43, 7.27, 3.17], [0.39, 7.52, 8.43], [2.71, 10.37, 4.46], [3.7, 0.14, 10.82], [0.23, 2.77, 0.88], [5.3, 10.14, 7.78], [8.83, 3.21, 8.63], [3.72, 8.75, 6.01]], "Ta": [[8.26, 8.74, 4.58], [3.41, 8.47, 3.91], [0.86, 10.04, 5.02], [7.26, 5.74, 3.88], [2.13, 2.59, 8.73], [10.12, 9.49, 0.56], [3.87, 1.86, 1.26], [0.74, 1.67, 2.35], [3.17, 4.63, 6.27], [6.96, 0.33, 6.75], [5.12, 0.38, 9.45], [5.48, 5.47, 8.36], [8.66, 3.92, 6.91], [3.7, 4.73, 3.14], [9.06, 1.76, 4.67], [2.72, 9.49, 0.93]], "Zr": [[2.51, 7.44, 9.01], [9.18, 3.6, 1.47], [10.5, 5.75, 9.27], [0.73, 10.15, 8.42], [1.64, 4.44, 0.59], [5.45, 7.77, 6.32], [5.55, 2.02, 3.95], [6.26, 9.21, 1.58], [3.56, 10.7, 6.59], [8.32, 8.35, 8.21], [7.0, 3.06, 9.63], [8.41, 6.85, 0.97], [0.24, 7.11, 6.28], [0.67, 6.98, 3.05]]}}, "density": {"method": "The volume that VASP's r²SCAN+rVV10 gave after the learned potential's quench.", "known_error": "It was 4% from the measured density (root mean square) in 45 oxide glasses and dense films.", "g_per_cm3": 6.9}, "thermal_conductivity": {"method": "Calculated by the harmonic theory of Allen and Feldman, in r²SCAN+rVV10 without spin, by our plane-wave PAW DFT code. That relaxed the cell's atoms again at its volume, to 0.003 eV/Å, and found its force constants by perturbation theory, at 500 eV and Γ. They were interpolated to 4×4×4 wavevectors, with the long-ranged forces of the Born charges. A mode's diffusivity sums its couplings to the others by the heat flux, and we gave that sum's delta function a Gaussian's standard deviation of 1.2 meV, which is four spacings of the lower half of the modes. The modes have Bose–Einstein statistics, and the structure is frozen at every temperature. Anharmonicity, the long free paths of sound waves, any electrons' heat and a film's interfaces are left out.", "known_error": "It usually reads low, and it failed its check on films. For about 55 bulk oxide glasses at room temperature, it gave a median 0.8 of the measured value, and 0.65 to 1.1 for eight in ten. About a quarter of those were measured as diffusivities, which we multiplied by our own heat capacities. For 19 oxide and nitride films the median was 0.8 too, but that range was 0.5 to 1.6, and it predicted the changes between one laboratory's films no better than assuming none. In–Zn and In–Ga–Zn oxides read 0.45 to 0.75, and no oxide of Hf or Zr could be checked. Other temperatures are nearly unchecked, and the cold values can be much lower still, as Si₃N₄'s was at 100 K.", "at_300_k_w_per_m_k": 0.787, "along_x_y_and_z_at_300_k_w_per_m_k": [0.802, 0.745, 0.815], "by_temperature_w_per_m_k": {"100 K": 0.388, "150 K": 0.537, "200 K": 0.648, "250 K": 0.729, "300 K": 0.787, "400 K": 0.862, "500 K": 0.904, "600 K": 0.93}}, "dielectric_response": {"method": "Perturbation theory in r²SCAN+rVV10 by our DFT code, on a shifted 2×2×2 mesh, with the ions' part from the harmonic modes at Γ. One soft mode can dominate that part in a cell.", "known_error": "These weren't themselves checked against measurements. In 356 oxide cells both constants were a median 2% above those of a method in VASP, whose static constant erred by about 25% against measured oxides. That one was 1.6 to 1.8 times too high for five of nine films with much La or Zr, and only 0.4 to 0.6 of the four highest measured constants, those of Nb₂O₅, SrTa₂O₆, LaLuO₃ and a bismuth borate.", "electronic_dielectric_constant": 4.54, "static_dielectric_constant": 23.8, "mean_born_charges_e": {"O": -2.5, "Ta": 6.08, "Zr": 5.22}}, "run_times": ["r²SCAN+rVV10 relaxation, perturbation theory with a field and Allen–Feldman sums in our DFT code (98 atoms): 532 s on 16 vCPUs (AMD EPYC)."]}